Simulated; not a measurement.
{"formula": "Sr2Co2P2N", "space_group": "C2/m", "property": "Bader charges", "method": {"name": "r²SCAN, with Bader's analysis of the density", "program": "our DFT code", "known_error": "In our tests on over 100 crystals, our DFT code's and VASP's mean charges of an element differed by 0.01 e in the median, and by about 0.3 e at most, in perchlorates, where our DFT code's match a calculation with all the electrons."}, "notes": ["A Bader charge is not an oxidation state: in a salt it's usually smaller, and in an alloy it also counts how the atoms share the space.", "Our own script averages the atoms' charges, and gives any maximum of the density on a bond between two like atoms of a non-metal or metalloid to those atoms.", "Electrons between the atoms, as in an electride, count as an atom's unless the density has a maximum there.", "The remaining notes are on the crystal's structure and ground state.", "r²SCAN can give a metal moments that are too large, or that the real one lacks, and can choose the wrong order.", "r²SCAN puts the magnetic metals Cr, Fe and Co too low in energy beside many of their compounds, so this crystal's energy above the hull may be too high."], "caution": "The crystal's structure or ground state is in some doubt; see the notes after the results.", "values": {"mean_charges_e": {"Sr": 1.41, "Co": 0.39, "P": -1.1, "N": -1.39}, "mean_basin_volumes_Å3": {"Sr": 17.7, "Co": 12.1, "P": 24.3, "N": 13.7}}, "structure": {"cell": {"a": 10.977, "b": 3.802, "c": 6.958, "beta": 122.97}, "sites": [["Sr", "4i", 0.4439, 0, 0.6923], ["Co", "4i", 0.1816, 0, 0.0618], ["P", "4i", 0.1949, 0, 0.7535], ["N", "2a", 0, 0, 0]], "relaxed_in": "r²SCAN", "starting_structure": "a calculated one from the Alexandria database"}, "ground_state": {"method": "r²SCAN", "program": "our DFT code", "energy_above_hull_meV_per_atom": 98, "magnetic_order": "antiferromagnetic"}, "notes_on_the_results": {"notes": ["The remaining notes are on the crystal's structure and ground state.", "Against the structure on which the magnetic orders were first compared, the lowest one's relaxation strains the crystal by up to 1.4%."]}, "run_times": {"this_property": ["Our DFT code, r²SCAN single point with Bader charges (14 atoms, 576 k-points, spin-polarised): 1.7 min on 16 vCPUs (AMD EPYC)."]}}